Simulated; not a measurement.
{"formula": "Ca4RhSn8", "space_group": "Pmm2", "property": "plasma frequency and Fermi velocity", "method": {"name": "r²SCAN", "program": "The DFT code and BoltzTraP2 26.3.1", "known_error": "In our tests on 28 metals, its plasma frequencies missed the measured ones by 13% in the median and were mostly too high, most of all in the magnets Fe and FeSn, at 1.7 and 2.6 times the measured."}, "notes": ["BoltzTraP2 interpolated the bands from 770 irreducible k-points. The sums over the Fermi surface are at 300 K, without spin–orbit coupling. The plasma frequency is Drude's, unscreened. All electrons are taken to have one mean free path λ, which isn't calculated. Correlations that make electrons heavier are left out."], "structure": {"cell": {"a": 4.524, "b": 4.676, "c": 16.388}, "sites": [["Ca", "1a", 0, 0, 0], ["Ca", "1b", 0, 0.5, 0.4814], ["Ca", "1c", 0.5, 0, 0.1755], ["Ca", "1d", 0.5, 0.5, 0.6938], ["Rh", "1a", 0, 0, 0.7893], ["Sn", "1a", 0, 0, 0.333], ["Sn", "1a", 0, 0, 0.6319], ["Sn", "1b", 0, 0.5, 0.1537], ["Sn", "1b", 0, 0.5, 0.8621], ["Sn", "1c", 0.5, 0, 0.5188], ["Sn", "1c", 0.5, 0, 0.8611], ["Sn", "1d", 0.5, 0.5, 0.0166], ["Sn", "1d", 0.5, 0.5, 0.3167]], "relaxed_in": "r²SCAN", "starting_structure": "a calculated one from the Alexandria database"}, "values": {"plasma_frequency_eV": 3.67, "rms_fermi_velocity_1e5_m_per_s": 5.3, "resistivity_times_mean_free_path_1e-16_ohm_m2": 21.0, "lowest_plasma_frequency_eV": 2.06, "highest_plasma_frequency_eV": 4.55, "resistivity_times_mean_free_path_along_best_axis_1e-16_ohm_m2": 13.9, "resistivity_times_mean_free_path_along_worst_axis_1e-16_ohm_m2": 58.2}, "ground_state": {"method": "r²SCAN", "program": "dft", "energy_above_hull_meV_per_atom": 104, "magnetic_order": "none"}, "notes_on_the_results": {"notes": ["The plasma frequency is 4.55 eV along a, 3.92 along b and 2.06 along c, with a root mean square of 3.67. On their own k-mesh, these sums have 0.49 states per eV and atom at the Fermi level.", "The resistivity times λ is 13.9 × 10⁻¹⁶ Ω m² along a, 18.7 along b and 58.2 along c, with a harmonic mean of 21.0."]}, "run_times": {"this_property": ["r²SCAN single point with band energies, 7 runs (13 atoms, 140 k-points): from 15 s (bands at 48 k-points) to 3.0 min (bands at 770 k-points) on 16 vCPUs, summing to 6.4 min.", "BoltzTraP2, band interpolation and Boltzmann transport, 4 runs (13 atoms, 9 bands): from 3 s (120 irreducible k-points) to 8 s (770 irreducible k-points) on 4 vCPUs (AMD EPYC), summing to 18 s.", "Together these used 1.7 vCPU-hours."]}}